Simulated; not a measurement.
{"formula": "MnNiSb4", "space_group": "P2/m", "property": "electric field gradients and quadrupole couplings", "method": {"name": "r²SCAN", "program": "our DFT code", "known_error": "In our tests on 74 crystals, none a known magnet or with a U, 83 quadrupole couplings lay typically 10% from the measured ones, but small ones can be far off, and in four salts with nearly degenerate d orbitals Fe's Mössbauer splittings were mostly 1.6 to 3 times too large."}, "notes": ["The gradients are for atoms at rest. Vzz is the tensor's principal value of largest size. A coupling is the size of eQVzz/h, for the isotope's tabulated quadrupole moment Q (Stone, IAEA, INDC(NDS)-0833, 2021). A site's number counts its element's sites in the structure's order.", "Spin–orbit coupling is left out, which can move the gradients at and beside Sb. In our tests it moved some heavy elements' by next to nothing, and Bi's in Bi₂Se₃ by over half.", "The gradient at Ni is less sure than the known error says. In our repeats of gradients over 0.3 × 10²¹ V/m² that passed our other checks, our DFT code's and VASP's sizes differed by over a quarter at 17 of 48 sites of Ni and 12 of 44 of Ir, against 4% of all others.", "The gradients are those of the magnetic state, whose order, uneven filling of the orbitals or slight distortion can give a site a gradient or an asymmetry that the structure's symmetry forbids. Where it makes a site's atoms differ, the largest is given. An NQR line leaves out the hyperfine field of that order, which would split it.", "The remaining notes are on the crystal's structure and ground state.", "r²SCAN can give a metal moments that are too large, or that the real one lacks, and can choose the wrong order."], "caution": "Some of these results are doubtful; see the notes after them.", "structure": {"cell": {"a": 5.452, "b": 3.818, "c": 6.527, "beta": 90.18}, "sites": [["Mn", "1a", 0, 0, 0], ["Ni", "1h", 0.5, 0.5, 0.5], ["Sb", "2m", 0.2175, 0, 0.3742], ["Sb", "2n", 0.3036, 0.5, 0.852]], "relaxed_in": "r²SCAN", "starting_structure": "a calculated one from the Open Quantum Materials Database"}, "values": {"sites": {"Mn": {"Vzz_1e21_V_per_m2": 1.83, "asymmetry": 0.93, "isotope": "55Mn", "quadrupole_coupling_size_MHz": 14.6, "highest_NQR_line_MHz": 3.91}, "Ni": {"Vzz_1e21_V_per_m2": 0.45, "asymmetry": 0.68, "isotope": "61Ni", "quadrupole_coupling_size_MHz": 1.78, "highest_NQR_line_MHz": 0.955}, "Sb1": {"Vzz_1e21_V_per_m2": -12.2, "asymmetry": 0.9, "Vzz_axis": "towards a neighbouring Mn", "isotope": "121Sb", "quadrupole_coupling_size_MHz": 161, "highest_NQR_line_MHz": 43.2}, "Sb2": {"Vzz_1e21_V_per_m2": 14.7, "asymmetry": 0.36, "Vzz_axis": "at 73° to its shortest bond (to Ni)", "isotope": "121Sb", "quadrupole_coupling_size_MHz": 193, "highest_NQR_line_MHz": 56.5}}}, "ground_state": {"method": "r²SCAN", "program": "our DFT code", "energy_above_hull_meV_per_atom": 51, "magnetic_order": "antiferromagnetic"}, "notes_on_the_results": {"notes": ["By Löwdin's projections, Sb1's p orbital along the axis of Vzz holds 1.23 electrons, and the two across it 1.09 each on average; Sb2's p orbital along the axis of Vzz holds 1.03 electrons, and the two across it 1.22 each on average. These counts move charge from anions to cations, so they compare only between sites with like neighbours, and to about 0.03 electron. In our tests an imbalance of under 0.2 electron followed the gradient poorly.", "At Mn and Ni, a coarser mesh of k-points may change the gradient by up to a quarter, or by 0.04 × 10²¹ V/m² where it is small.", "Where the asymmetry is near 1, Vzz's sign and axis say little."]}, "run_times": {"this_property": ["Our DFT code, r²SCAN single point with electric field gradients, 2 runs (12 atoms, spin-polarised): 25 s (336 k-points) and 1.9 min (720 k-points) on 16 vCPUs (AMD EPYC).", "Our DFT code, r²SCAN single point (12 atoms, 336 k-points, spin-polarised): 50 s on 16 vCPUs (AMD EPYC).", "Together these used 51 vCPU-minutes."]}}